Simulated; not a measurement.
{"formula": "V3OF5", "space_group": "C2/m", "property": "altermagnetism and spin splitting", "method": {"name": "r²SCAN+U (U = 1 eV on V)", "program": "dft", "known_error": "Its classing of a given order agreed with a second analysis for all 137 antiferromagnets in our tests, so it is as sure as the calculated order and structure."}, "notes": ["The remaining notes are on the crystal's structure and ground state.", "In our tests on five chlorides and bromides, the gap in r²SCAN with a U was up to 1.5 eV too narrow. We have tested no fluoride, whose gap may be several eV too narrow.", "r²SCAN+U can choose the wrong magnetic order, or give one to a crystal that really has none."], "structure": {"cell": {"a": 9.179, "b": 6.804, "c": 7.313, "beta": 110.74}, "sites": [["V", "2a", 0, 0, 0], ["V", "2c", 0, 0, 0.5], ["V", "4i", 0.3153, 0, 0.3382], ["V", "4i", 0.3353, 0, 0.8309], ["O", "4i", 0.0964, 0, 0.2937], ["F", "4g", 0, 0.3013, 0], ["F", "4i", 0.2324, 0, 0.0368], ["F", "4i", 0.4457, 0, 0.6336], ["F", "8j", 0.1681, 0.1999, 0.663]], "relaxed_in": "r²SCAN+U (U = 1 eV on V)", "starting_structure": "a calculated one from the Alexandria database"}, "values": {"is_altermagnet": false, "largest_spin_moment_within_a_sphere_μB": 2.23}, "ground_state": {"method": "r²SCAN+U", "program": "dft", "energy_above_hull_meV_per_atom": 31, "magnetic_order": "antiferromagnetic"}, "notes_on_the_results": {"notes": ["In the calculated order, spins are parallel out to 3.07 Å, and opposed in all of the V4–V4 pairs at 3.16 Å and in all of the V2–V4 pairs at 3.17 Å. An element's sites are numbered as they come in the structure. The real crystal's pattern can be another.", "It isn't an altermagnet, since a translation takes one spin's atoms to the other's, which makes the two spins' bands the same at every k-point. None of the orders that were searched is one."]}}